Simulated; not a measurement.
{"subject": "A step of wet etching: the Si–O bond of Si(OSi(OH)₃)(OH)₂–OSi(OH)₃, attacked in water by water, with 3 further water molecules", "context": "The cluster is a free molecule that stands for one site of SiO₂, with no lattice to hold it. The etchant is met in rinses and every aqueous bath. Clusters and etchants are crossed systematically, so this needn't be a workable etch, and one step's rate isn't a film's etch rate.", "cluster_smiles": "O[Si](O)(O)O[Si:1](O)(O)[O:2][Si](O)(O)O", "etchant_smiles": "[OH2:3]", "numbered_atoms": "1 is the centre, 2 leaves it, and 3 or an atom like it attacks. Protons on N, O, S and halogens are free to move, so the names are of the starting forms.", "total_charge": 0, "method": {"search": "A learned potential (OrbMol-v2), with a correction for the solvent that we fitted to DFT, searched at random for the complexes, intermediates and saddles, with protons passing directly or by way of the other molecules. It kept only paths on which the named etchant breaks the named bond, though a water may bind the centre too, and which leave the cluster's other bonds whole. So an attack by another of the molecules, on another bond or on a capping group may be faster. Most of that search ran on a quicker network that we taught to copy the potential, which then refined the lowest. All structures are closed shells, so no path by way of radicals, or of the solid's own electrons and holes, was searched.", "structures_and_vibrations": "B3LYP-D4 in PySCF, in a C-PCM continuum of water with SMD's radii (but at least 2 Å for metals), then converged the lowest candidates, followed each saddle downhill to both its ends by relaxations in short steps, and gave the vibrations, by differences of its forces. Its basis is def2-SVP on H to F, and def2-TZVP on heavier atoms without the main groups' f functions, with diffuse functions on N, chalcogens and halogens. Every structure, vibration and energy here is from DFT or beyond. ", "energies": "Final energies are single points by PySCF, in the def2-TZVPD basis with density fitting, in SMD's continuum of water at 25 °C, with SMD18's radii for Br and I and at least 2 Å for each metal. Elements past Kr have def2's scalar-relativistic core potentials, and there is no other relativity, no spin–orbit coupling and no counterpoise correction. The second continuum is C-PCM, with 1.2 times the van der Waals radii (1.32 Å for H, and at least 2.4 Å for metals) and no surface tensions. The values in a vacuum are on the same structures. There most ions with two or more negative charges don't bind their last electrons, which only the basis holds in. CCSD(T) is a composite estimate of its basis limit in a vacuum, with ωB97M-V's solvation energy added: Hartree–Fock in quadruple zeta, MP2's correlation extrapolated from triple and quadruple zeta (both by PySCF), and Psi4's DLPNO-CCSD(T) less its local MP2 in triple zeta, with its normal cut-offs, but for a tight one on pairs and looser ones on triples. The bases are jun-cc-pV(n+d)Z for H, B to F and Al to Cl, cc-pwCVnZ for the d block, and aug-cc-pwCVnZ less its highest diffuse shell for the heavier p block, with core potentials from Cu on. The d block's outer cores and the heavier p block's d shells are correlated, and other cores are frozen. On 14 small reactions of ours, the local approximation was 0.014 eV (0.6% of their mean size) from canonical CCSD(T) on average, and at most 0.04 eV (3%), and bound every complex a little too weakly.", "charges_and_bond_orders": "Charges, Wiberg's bond orders (both in intrinsic atomic orbitals) and frontier levels are ωB97M-V's in SMD. Atoms are numbered by their lines in that point's own structure, and angles are in degrees.", "free_energies": "A free energy adds to each method's energy the zero-point and thermal terms of a rigid rotor and harmonic oscillator, with Grimme's free-rotor entropy for soft modes, at 1 mol/L. Each state is the lowest arrangement that was found for it, with no symmetry number or entropy of conformers, so values are for one bond. Changes of conformer and of hydrogen bonds, the moves of protons away from an intermediate's centre or within the reactants' and products' complexes, and a metal's uptake of water are all taken to be fast.", "barriers_and_rates": "The barrier is the largest rise in free energy along the path, from the separate reactants, their complex, or any intermediate that is reached before that rise's top. B3LYP-D4, with estimated thermal terms, judges which minima off the path are so reached. But where such a minimum seemed deep enough to raise the barrier, and its way in lay within about 30 kJ/mol of that top, ωB97M-V at 25 °C settles it for all methods. Every method's barrier is along the path that is lowest by ωB97M-V, which needn't be its own lowest. Rates are Eyring's, with no tunnelling or recrossing. The continuum is that of pure water at 25 °C at every temperature, which is a rough stand-in for a hot or concentrated bath, and its own entropy is counted in the energy. Bringing molecules together costs a gas's entropy here, so a barrier from the separate reactants probably grows too fast with temperature, by roughly 15 kJ/mol in 100 K, and these rates give no reliable activation energy."}, "known_errors": "These calculations missed their check against measurements, in every method. On 31 measured rates of molecules in water, ωB97M-V's barriers are 13 kJ/mol (17%) off on average, which is over a hundredfold in rate. It orders 49 of 53 clearly different pairs of molecules' rates rightly, but its differences are about as far off as the measured ones are large. Against 19 etch rates of Si, Ge and their compounds, each taken as one site's barrier, it's 27 kJ/mol (30%) off, and orders only 16 of 21 clear pairs rightly, so it doesn't predict selectivities. Its 22 activation energies are 30 kJ/mol (51%) too low on average. No molecule tested an oxidation, fluoride's attack on Si, or any bond of Si or Ge but Si–O, and nothing tested HfO₂, ZrO₂, a low-k film or any III–V compound but AlN. For Si–O bonds, ωB97M-V's barriers are 13 kJ/mol (19%) too high on average for four methylsiloxanes with H₃O⁺ and OH⁻, but 30 (30%) too low against six etch rates of silica. In our own tests, three new searches in place of the one, with an earlier and less thorough way of following them up, moved 102 barriers by 4 kJ/mol (6%) on average, 13 of them by over 10, and by at most 26. Converging and vibrating the structures again in a triple-zeta basis on every atom moved 21 smaller cases' barriers by 1.2 kJ/mol (1.4%) on average, and by at most 4. The forces leave out the grid's response. Adding it, on a finer grid, moved 34 structures' free energies by 0.3 kJ/mol on average (0.4% of a typical barrier), and by at most 3.", "separate_reactants": {"about": "The zero of every level is the cluster alone at 1 mol/L, and the etchant together with its waters at 13.8 mol/L, which is pure water's 55.3 shared among such clusters, each in the continuum.", "cluster": {"centre": "Si6", "centre's_charge": 1.98, "centre's_neighbours": [{"atoms": "Si6–O9", "group": "O(Si), which leaves", "length_ang": 1.627, "bond_order": 0.71, "charge": -1.02, "hydrogen_bonds_accepted": 0}, {"atoms": "Si6–O5", "group": "O(Si)", "length_ang": 1.629, "bond_order": 0.7, "charge": -1.02, "hydrogen_bonds_accepted": 0, "angle_from_the_leaving_atom": 108}, {"atoms": "Si6–O7", "group": "OH", "length_ang": 1.628, "bond_order": 0.77, "charge": -0.91, "hydrogen_bonds_accepted": 0, "angle_from_the_leaving_atom": 112}, {"atoms": "Si6–O8", "group": "OH", "length_ang": 1.626, "bond_order": 0.77, "charge": -0.91, "hydrogen_bonds_accepted": 0, "angle_from_the_leaving_atom": 106}], "highest_filled_eV": -11.515, "lowest_empty_eV": 0.442}, "etchant_with_its_waters": {"molecules": "4 H₂O", "highest_filled_eV": -11.552}}, "mechanism": "associative: the centre takes a new group, and the bond breaks afterwards", "lowest_path_found": [{"point": "the reactants' complex", "molecules": "Si₃H₈O₁₀ + 4 H₂O", "free_energy_at_25_C_kJ_per_mol": {"ωB97M-V": -4.3, "PBE0-D3(BJ)": -13.0, "r²SCAN-D4": -13.1, "LC-ωPBE-D3(BJ)": -3.7, "ωB97M-V in C-PCM": -4.6}, "energy_without_thermal_terms_by_ωB97M-V_kJ_per_mol": -63.7, "centre": "Si6", "centre's_charge": 1.97, "centre's_neighbours": [{"atoms": "Si6–O9", "group": "O(Si), which leaves", "length_ang": 1.626, "bond_order": 0.72, "charge": -1.02, "hydrogen_bonds_accepted": 0}, {"atoms": "Si6–O5", "group": "O(Si)", "length_ang": 1.618, "bond_order": 0.72, "charge": -1.02, "hydrogen_bonds_accepted": 0, "angle_from_the_leaving_atom": 110}, {"atoms": "Si6–O7", "group": "OH", "length_ang": 1.63, "bond_order": 0.75, "charge": -0.9, "hydrogen_bonds_accepted": 1, "angle_from_the_leaving_atom": 112}, {"atoms": "Si6–O8", "group": "OH", "length_ang": 1.632, "bond_order": 0.76, "charge": -0.91, "hydrogen_bonds_accepted": 0, "angle_from_the_leaving_atom": 109}]}, {"point": "saddle 1", "what": "Between the two ends of its descents, Si6–O17 forms, H29 moves from O15 to O16 and H32 moves from O17 to O15.", "unstable_mode_per_cm": "571i", "that_mode_mostly_changes": ["O16–H29", "O15–H29"], "free_energy_at_25_C_kJ_per_mol": {"ωB97M-V": 71.1, "PBE0-D3(BJ)": 65.4, "r²SCAN-D4": 56.1, "LC-ωPBE-D3(BJ)": 68.7, "ωB97M-V in C-PCM": 80.7}, "energy_without_thermal_terms_by_ωB97M-V_kJ_per_mol": 8.6, "note": "By ωB97M-V, with the thermal terms, it lies under a neighbouring minimum, and so is no barrier from that side.", "centre": "Si6", "centre's_charge": 1.87, "centre's_neighbours": [{"atoms": "Si6–O9", "group": "O(Si), which leaves", "length_ang": 1.686, "bond_order": 0.61, "charge": -1.02, "hydrogen_bonds_accepted": 0}, {"atoms": "Si6–O5", "group": "O(Si)", "length_ang": 1.75, "bond_order": 0.56, "charge": -1.04, "hydrogen_bonds_accepted": 0, "angle_from_the_leaving_atom": 90}, {"atoms": "Si6–O7", "group": "OH", "length_ang": 1.694, "bond_order": 0.66, "charge": -0.88, "hydrogen_bonds_accepted": 1, "angle_from_the_leaving_atom": 115}, {"atoms": "Si6–O8", "group": "OH", "length_ang": 1.678, "bond_order": 0.71, "charge": -0.92, "hydrogen_bonds_accepted": 0, "angle_from_the_leaving_atom": 124}, {"atoms": "Si6–O17", "group": "OH", "length_ang": 1.822, "bond_order": 0.5, "charge": -0.85, "hydrogen_bonds_accepted": 2, "angle_from_the_leaving_atom": 88}], "other_changing_bonds": [{"atoms": "O15–H29", "length_ang": 1.194, "bond_order": 0.43}, {"atoms": "O15–H32", "length_ang": 1.037, "bond_order": 0.64}, {"atoms": "O16–H29", "length_ang": 1.227, "bond_order": 0.41}, {"atoms": "O17–H32", "length_ang": 1.512, "bond_order": 0.2}]}, {"point": "intermediate 1", "what": "an adduct", "molecules": "Si₃H₉O₁₁⁻ + H₃O⁺ + 2 H₂O", "free_energy_at_25_C_kJ_per_mol": {"ωB97M-V": 77.0, "PBE0-D3(BJ)": 72.8, "r²SCAN-D4": 65.4, "LC-ωPBE-D3(BJ)": 75.9, "ωB97M-V in C-PCM": 82.8}, "energy_without_thermal_terms_by_ωB97M-V_kJ_per_mol": 4.9, "centre": "Si6", "centre's_charge": 1.87, "centre's_neighbours": [{"atoms": "Si6–O9", "group": "O(Si), which leaves", "length_ang": 1.677, "bond_order": 0.62, "charge": -1.02, "hydrogen_bonds_accepted": 0}, {"atoms": "Si6–O5", "group": "O(Si)", "length_ang": 1.772, "bond_order": 0.53, "charge": -1.04, "hydrogen_bonds_accepted": 0, "angle_from_the_leaving_atom": 89}, {"atoms": "Si6–O7", "group": "OH", "length_ang": 1.71, "bond_order": 0.62, "charge": -0.85, "hydrogen_bonds_accepted": 1, "angle_from_the_leaving_atom": 113}, {"atoms": "Si6–O8", "group": "OH", "length_ang": 1.677, "bond_order": 0.72, "charge": -0.91, "hydrogen_bonds_accepted": 0, "angle_from_the_leaving_atom": 126}, {"atoms": "Si6–O17", "group": "OH", "length_ang": 1.785, "bond_order": 0.54, "charge": -0.87, "hydrogen_bonds_accepted": 2, "angle_from_the_leaving_atom": 89}]}, {"point": "saddle 2", "what": "Between the two ends of its descents, H30 moves from O16 to O9.", "unstable_mode_per_cm": "557i", "that_mode_mostly_changes": ["O16–H30", "O9–H30"], "free_energy_at_25_C_kJ_per_mol": {"ωB97M-V": 70.2, "PBE0-D3(BJ)": 69.9, "r²SCAN-D4": 62.4, "LC-ωPBE-D3(BJ)": 70.2, "ωB97M-V in C-PCM": 76.8}, "energy_without_thermal_terms_by_ωB97M-V_kJ_per_mol": 20.5, "note": "By ωB97M-V, with the thermal terms, it lies under a neighbouring minimum, and so is no barrier from that side.", "centre": "Si6", "centre's_charge": 1.88, "centre's_neighbours": [{"atoms": "Si6–O9", "group": "OH(Si), which leaves", "length_ang": 1.9, "bond_order": 0.4, "charge": -0.92, "hydrogen_bonds_accepted": 0}, {"atoms": "Si6–O5", "group": "O(Si)", "length_ang": 1.725, "bond_order": 0.58, "charge": -1.04, "hydrogen_bonds_accepted": 0, "angle_from_the_leaving_atom": 178}, {"atoms": "Si6–O7", "group": "OH", "length_ang": 1.676, "bond_order": 0.69, "charge": -0.89, "hydrogen_bonds_accepted": 1, "angle_from_the_leaving_atom": 88}, {"atoms": "Si6–O8", "group": "OH", "length_ang": 1.681, "bond_order": 0.68, "charge": -0.88, "hydrogen_bonds_accepted": 1, "angle_from_the_leaving_atom": 86}, {"atoms": "Si6–O15", "group": "OH", "length_ang": 1.675, "bond_order": 0.68, "charge": -0.89, "hydrogen_bonds_accepted": 0, "angle_from_the_leaving_atom": 84}], "other_changing_bonds": [{"atoms": "O9–H30", "length_ang": 1.188, "bond_order": 0.43}, {"atoms": "O16–H30", "length_ang": 1.229, "bond_order": 0.4}], "other_imaginary_modes_counted_as_real_per_cm": ["9i"]}, {"point": "intermediate 2", "what": "an adduct", "molecules": "Si₃H₁₀O₁₁ + 3 H₂O", "free_energy_at_25_C_kJ_per_mol": {"ωB97M-V": 67.6, "PBE0-D3(BJ)": 70.7, "r²SCAN-D4": 64.4, "LC-ωPBE-D3(BJ)": 69.8, "ωB97M-V in C-PCM": 68.1}, "energy_without_thermal_terms_by_ωB97M-V_kJ_per_mol": 9.7, "centre": "Si6", "centre's_charge": 1.89, "centre's_neighbours": [{"atoms": "Si6–O9", "group": "OH(Si), which leaves", "length_ang": 2.008, "bond_order": 0.31, "charge": -0.85, "hydrogen_bonds_accepted": 0}, {"atoms": "Si6–O5", "group": "O(Si)", "length_ang": 1.65, "bond_order": 0.66, "charge": -1.02, "hydrogen_bonds_accepted": 0, "angle_from_the_leaving_atom": 82}, {"atoms": "Si6–O7", "group": "OH", "length_ang": 1.673, "bond_order": 0.69, "charge": -0.88, "hydrogen_bonds_accepted": 1, "angle_from_the_leaving_atom": 84}, {"atoms": "Si6–O8", "group": "OH", "length_ang": 1.719, "bond_order": 0.63, "charge": -0.91, "hydrogen_bonds_accepted": 1, "angle_from_the_leaving_atom": 176}, {"atoms": "Si6–O16", "group": "OH", "length_ang": 1.66, "bond_order": 0.74, "charge": -0.91, "hydrogen_bonds_accepted": 0, "angle_from_the_leaving_atom": 83}]}, {"point": "saddle 3", "what": "Between the two ends of its descents, Si6–O9 breaks.", "unstable_mode_per_cm": "87i", "that_mode_mostly_changes": ["Si6–O9"], "free_energy_at_25_C_kJ_per_mol": {"ωB97M-V": 65.4, "PBE0-D3(BJ)": 70.1, "r²SCAN-D4": 63.7, "LC-ωPBE-D3(BJ)": 69.4, "ωB97M-V in C-PCM": 66.0}, "energy_without_thermal_terms_by_ωB97M-V_kJ_per_mol": 9.7, "note": "By ωB97M-V, with the thermal terms, it lies under a neighbouring minimum, and so is no barrier from that side.", "centre": "Si6", "centre's_charge": 1.9, "centre's_neighbours": [{"atoms": "Si6–O9", "group": "OH(Si), which leaves", "length_ang": 2.187, "bond_order": 0.23, "charge": -0.86, "hydrogen_bonds_accepted": 0}, {"atoms": "Si6–O5", "group": "O(Si)", "length_ang": 1.638, "bond_order": 0.67, "charge": -1.02, "hydrogen_bonds_accepted": 0, "angle_from_the_leaving_atom": 80}, {"atoms": "Si6–O7", "group": "OH", "length_ang": 1.663, "bond_order": 0.7, "charge": -0.88, "hydrogen_bonds_accepted": 1, "angle_from_the_leaving_atom": 81}, {"atoms": "Si6–O8", "group": "OH", "length_ang": 1.696, "bond_order": 0.66, "charge": -0.91, "hydrogen_bonds_accepted": 1, "angle_from_the_leaving_atom": 176}, {"atoms": "Si6–O16", "group": "OH", "length_ang": 1.651, "bond_order": 0.74, "charge": -0.9, "hydrogen_bonds_accepted": 0, "angle_from_the_leaving_atom": 80}], "other_imaginary_modes_counted_as_real_per_cm": ["126i"]}, {"point": "the products' complex", "molecules": "Si₂H₆O₇ + SiH₄O₄ + 3 H₂O", "free_energy_at_25_C_kJ_per_mol": {"ωB97M-V": 15.2, "PBE0-D3(BJ)": 6.4, "r²SCAN-D4": 4.5, "LC-ωPBE-D3(BJ)": 16.1, "ωB97M-V in C-PCM": 16.9}, "energy_without_thermal_terms_by_ωB97M-V_kJ_per_mol": -45.0, "centre": "Si6", "centre's_charge": 1.95, "centre's_neighbours": [{"atoms": "Si6–O9", "group": "OH(Si), which leaves", "length_ang": 4.593, "bond_order": 0, "charge": -0.94, "hydrogen_bonds_accepted": 0}, {"atoms": "Si6–O5", "group": "O(Si)", "length_ang": 1.622, "bond_order": 0.71, "charge": -1.02, "hydrogen_bonds_accepted": 0}, {"atoms": "Si6–O7", "group": "OH", "length_ang": 1.64, "bond_order": 0.73, "charge": -0.9, "hydrogen_bonds_accepted": 1}, {"atoms": "Si6–O8", "group": "OH", "length_ang": 1.637, "bond_order": 0.75, "charge": -0.92, "hydrogen_bonds_accepted": 0}, {"atoms": "Si6–O14", "group": "OH", "length_ang": 1.624, "bond_order": 0.78, "charge": -0.93, "hydrogen_bonds_accepted": 0}]}], "barrier": {"at_25_C_kJ_per_mol": {"ωB97M-V": 81.2, "PBE0-D3(BJ)": 85.7, "r²SCAN-D4": 78.5, "LC-ωPBE-D3(BJ)": 79.6, "ωB97M-V in C-PCM": 87.5}, "range_over_the_methods_kJ_per_mol": 9.0, "that_range_as_percent_of_ωB97M-V's_barrier": 11, "by_ωB97M-V_it_runs": "from the reactants' complex to intermediate 1", "its_parts_by_ωB97M-V_kJ_per_mol": {"energy_in_a_vacuum": 46.9, "the_continuum": 21.7, "zero_point_energy": 5.6, "thermal_enthalpy": -5.6, "minus_T_times_entropy": 12.6}, "the_same_rise_by_the_structures'_B3LYP-D4_kJ_per_mol": 95.4}, "rates": [{"celsius": 25, "barrier_by_ωB97M-V_kJ_per_mol": 81.2, "log10_of_the_rate_per_second_in_pure_water": {"ωB97M-V": -1.4, "PBE0-D3(BJ)": -2.2, "r²SCAN-D4": -1.0, "LC-ωPBE-D3(BJ)": -1.2, "ωB97M-V in C-PCM": -2.5}}, {"celsius": 80, "barrier_by_ωB97M-V_kJ_per_mol": 88.5, "log10_of_the_rate_per_second_in_pure_water": {"ωB97M-V": -0.2, "PBE0-D3(BJ)": -0.1, "r²SCAN-D4": 1.0, "LC-ωPBE-D3(BJ)": -0.1, "ωB97M-V in C-PCM": -1.1}}, {"celsius": 160, "barrier_by_ωB97M-V_kJ_per_mol": 105.5, "log10_of_the_rate_per_second_in_pure_water": {"ωB97M-V": 0.2, "PBE0-D3(BJ)": 0.7, "r²SCAN-D4": 1.6, "LC-ωPBE-D3(BJ)": 0.4, "ωB97M-V in C-PCM": -0.5}}], "another_path": {"mechanism": "associative: the centre takes a new group, and the bond breaks afterwards", "points": ["the reactants' complex", "saddle 1", "intermediate 1", {"point": "saddle 4", "what": "Between the two ends of its descents, Si6–O9 breaks and H30 moves from O16 to O9.", "unstable_mode_per_cm": "484i", "that_mode_mostly_changes": ["O9–H30", "O16–H30"], "free_energy_at_25_C_kJ_per_mol": {"ωB97M-V": 78.3, "PBE0-D3(BJ)": 74.1, "r²SCAN-D4": 66.4, "LC-ωPBE-D3(BJ)": 78.1, "ωB97M-V in C-PCM": 78.2}, "energy_without_thermal_terms_by_ωB97M-V_kJ_per_mol": 19.8, "centre": "Si6", "centre's_charge": 1.89, "centre's_neighbours": [{"atoms": "Si6–O9", "group": "O(Si), which leaves", "length_ang": 2.03, "bond_order": 0.33, "charge": -0.95, "hydrogen_bonds_accepted": 1}, {"atoms": "Si6–O5", "group": "O(Si)", "length_ang": 1.648, "bond_order": 0.66, "charge": -1.03, "hydrogen_bonds_accepted": 0, "angle_from_the_leaving_atom": 85}, {"atoms": "Si6–O7", "group": "OH", "length_ang": 1.719, "bond_order": 0.61, "charge": -0.9, "hydrogen_bonds_accepted": 1, "angle_from_the_leaving_atom": 178}, {"atoms": "Si6–O8", "group": "OH", "length_ang": 1.673, "bond_order": 0.69, "charge": -0.89, "hydrogen_bonds_accepted": 1, "angle_from_the_leaving_atom": 84}, {"atoms": "Si6–O15", "group": "OH", "length_ang": 1.659, "bond_order": 0.74, "charge": -0.91, "hydrogen_bonds_accepted": 0, "angle_from_the_leaving_atom": 85}], "other_changing_bonds": [{"atoms": "O9–H30", "length_ang": 1.267, "bond_order": 0.36}, {"atoms": "O16–H30", "length_ang": 1.162, "bond_order": 0.47}]}, "the products' complex"], "barrier_at_25_C_kJ_per_mol": {"ωB97M-V": 82.5, "PBE0-D3(BJ)": 87.1, "r²SCAN-D4": 79.5, "LC-ωPBE-D3(BJ)": 81.8, "ωB97M-V in C-PCM": 87.5}}, "net_reaction": {"about": "That bond's reaction with the neutral reagent, between separate molecules in the continuum with no explicit water, each at 1 mol/L but for water, which is pure. Against eight measured equilibria, ωB97M-V's net reactions are 28 kJ/mol (109%) too favourable for the four in which HF replaces a borate's OH, and 6 (47%) off on average for the rest.", "smiles": "O + O[Si](O)(O)O[Si](O)(O)O[Si](O)(O)O >> O[Si](O)(O)O + O[Si](O)(O)O[Si](O)(O)O", "free_energy_at_25_C_kJ_per_mol": {"ωB97M-V": 6.4, "PBE0-D3(BJ)": 9.4, "r²SCAN-D4": 8.0, "LC-ωPBE-D3(BJ)": 8.7, "CCSD(T)": 6.4, "ωB97M-V in C-PCM": 9.0}, "energy_without_thermal_terms_by_ωB97M-V_kJ_per_mol": 36.1}, "other_saddles_or_held_points": {"about": "These are the structures' own B3LYP-D4 energies, with no thermal terms, above the reactants' complex. None is on the paths above.", "list": [{"between": ["the reactants' complex", "an adduct"], "is_a_saddle": true, "energy_kJ_per_mol": 63.0, "changing_bonds_ang": ["Si–O 2.33"]}, {"between": ["intermediate 1", "an adduct"], "is_a_saddle": true, "energy_kJ_per_mol": 87.6, "changing_bonds_ang": ["O–H 1.21", "O–H 1.03", "O–H 1.21", "O–H 1.52"]}, {"between": ["the products' complex", "an adduct"], "is_a_saddle": true, "energy_kJ_per_mol": 115.8, "changing_bonds_ang": ["Si–O 2.37", "O–H 1.08", "O–H 1.40"]}]}, "starts_in_the_search": 9907, "doubts": ["Some of these results are doubtful; see the notes after them."], "series": ["Si(OH)–OSi(OH)₃, with OH or OSi(OH)₃ on the centre, in which what changes is the number of OSi(OH)₃ groups on the centre", "Si(OSi(OH)₃)(OH)₂–OSi(OH)₃ with each etchant"], "structures_ang": {"the separate cluster": ["O 1.073 -2.016 0.467", "Si 1.214 -0.681 1.416", "O -0.103 -0.438 2.345", "O 2.513 -0.868 2.373", "O 1.410 0.538 0.356", "Si 0.749 1.548 -0.737", "O 1.774 1.749 -1.986", "O 0.421 3.015 -0.118", "O -0.682 0.932 -1.205", "Si -1.710 -0.326 -1.095", "O -0.982 -1.737 -1.448", "O -2.918 -0.219 -2.176", "O -2.220 -0.269 0.472", "H 0.995 -2.886 0.890", "H -0.952 -0.325 1.865", "H 2.686 -0.236 3.087", "H 2.214 0.976 -2.373", "H 1.152 3.593 0.148", "H -0.233 -1.998 -0.869", "H -3.505 0.552 -2.172", "H -2.897 -0.902 0.760"], "the reactants' complex": ["O -3.505 -0.430 -3.075", "Si -2.027 -0.273 -2.397", "O -1.659 1.296 -2.630", "O -1.003 -1.314 -3.122", "O -2.070 -0.610 -0.799", "Si -1.538 -0.567 0.728", "O -0.336 -1.661 0.849", "O -2.717 -1.010 1.766", "O -1.024 0.929 1.106", "Si -0.213 2.275 0.646", "O 1.016 2.577 1.662", "O 0.277 2.085 -0.906", "O -1.185 3.581 0.757", "O 1.463 -1.463 2.835", "O 1.038 -2.028 -1.492", "O 2.833 0.584 1.593", "O 2.300 0.421 -1.147", "H -3.855 -1.322 -3.218", "H -0.927 1.664 -2.074", "H -0.225 -1.633 -2.595", "H 0.295 -1.617 1.616", "H -3.481 -0.426 1.888", "H 1.740 1.899 1.707", "H 1.050 1.453 -1.065", "H -2.065 3.550 0.354", "H 1.941 -2.288 3.020", "H 1.084 -1.194 3.689", "H 0.596 -2.056 -0.610", "H 1.489 -2.879 -1.601", "H 3.721 0.710 1.959", "H 2.438 -0.174 2.086", "H 1.936 -0.478 -1.315", "H 2.613 0.397 -0.215"], "saddle 1": ["O -1.073 0.147 4.405", "Si -0.853 -0.204 2.807", "O -2.321 -0.844 2.442", "O 0.317 -1.350 2.662", "O -0.464 1.137 1.998", "Si -0.309 1.493 0.291", "O 1.335 1.838 0.509", "O -1.473 2.699 0.370", "O -0.653 -0.113 -0.089", "Si -1.479 -1.026 -1.114", "O -2.021 -0.129 -2.370", "O -0.461 -2.225 -1.605", "O -2.743 -1.659 -0.279", "O 2.419 -0.595 1.016", "O 1.756 0.730 -2.717", "O 2.127 -1.347 -1.529", "O -0.195 1.821 -1.497", "H -0.333 0.559 4.873", "H -2.479 -1.170 1.534", "H 1.089 -1.135 2.090", "H 1.775 2.163 -0.290", "H -1.805 2.820 1.272", "H -1.522 0.718 -2.416", "H -0.692 -2.792 -2.358", "H -3.064 -2.556 -0.453", "H 3.300 -0.614 1.421", "H 2.176 0.362 0.916", "H 1.499 0.531 -3.632", "H 1.955 -0.298 -2.141", "H 2.301 -1.118 -0.570", "H 1.246 -1.797 -1.543", "H 0.949 1.200 -2.267", "H -0.302 2.754 -1.734"], "intermediate 1": ["O -2.137 -0.860 2.487", "Si -0.670 -0.189 2.750", "O 0.556 -1.268 2.399", "O -0.724 0.068 4.372", "O -0.319 1.154 1.948", "Si -0.362 1.546 0.220", "O 1.328 1.801 0.270", "O -1.439 2.801 0.500", "O -0.765 -0.048 -0.110", "Si -1.585 -1.023 -1.094", "O -2.144 -0.129 -2.352", "O -0.688 -2.298 -1.570", "O -2.847 -1.616 -0.216", "O 2.374 -0.510 0.713", "O 1.399 0.669 -3.065", "O 1.926 -1.491 -1.613", "O -0.440 1.907 -1.527", "H -2.391 -1.127 1.580", "H 0.584 -2.125 2.850", "H 0.033 0.506 4.788", "H 1.688 2.110 -0.575", "H -1.642 2.906 1.441", "H -1.699 0.750 -2.352", "H 0.284 -2.138 -1.647", "H -3.087 -2.552 -0.284", "H 1.717 -0.910 1.375", "H 2.058 0.457 0.572", "H 0.735 1.181 -2.528", "H 1.814 -0.682 -2.199", "H 2.625 -2.031 -2.013", "H 2.236 -0.973 -0.198", "H 2.149 1.270 -3.189", "H -0.567 2.843 -1.737"], "saddle 2": ["O -0.920 3.948 -1.066", "Si -2.030 3.478 0.054", "O -3.520 3.933 -0.468", "O -1.831 4.241 1.495", "O -1.892 1.902 0.327", "Si -0.855 0.560 0.011", "O 0.291 1.514 -0.756", "O -0.655 0.197 1.640", "O 0.247 -0.949 -0.330", "Si -0.247 -2.388 -0.978", "O -1.513 -3.023 -0.150", "O 0.919 -3.504 -0.830", "O -0.569 -2.205 -2.578", "O 1.541 -0.786 2.951", "O -1.998 -0.273 -0.886", "O 2.503 -0.704 0.500", "O 3.586 -2.921 -0.612", "H -0.242 3.246 -1.185", "H -3.771 3.713 -1.378", "H -1.984 5.197 1.535", "H 1.028 1.054 -1.181", "H -1.115 0.833 2.209", "H -2.300 -2.456 -0.131", "H 1.880 -3.285 -0.833", "H -1.199 -1.496 -2.783", "H 2.358 -0.775 1.488", "H 0.709 -0.424 2.555", "H 3.029 -1.488 0.201", "H -2.849 0.180 -0.966", "H 1.365 -0.844 0.057", "H 1.841 -0.112 3.580", "H 4.124 -2.788 -1.409", "H 4.068 -3.576 -0.081"], "intermediate 2": ["O -1.396 -2.448 -1.786", "Si -1.802 -1.836 -0.342", "O -1.952 -2.984 0.816", "O -3.210 -1.003 -0.541", "O -0.744 -0.724 0.186", "Si 0.190 -0.295 1.477", "O 1.832 -0.202 1.167", "O 0.146 -1.859 2.186", "O 0.149 1.493 0.563", "Si -0.737 1.924 -0.787", "O -2.331 1.674 -0.593", "O -0.533 3.538 -0.980", "O -0.125 1.194 -2.098", "O 2.092 -0.257 -1.579", "O 1.592 3.271 1.780", "O -0.424 0.572 2.753", "O 1.208 -2.792 -2.195", "H -0.430 -2.629 -1.973", "H -1.289 -2.847 1.533", "H -3.819 -1.243 -1.255", "H 2.329 -0.958 1.516", "H 0.504 -1.967 3.078", "H -2.695 0.762 -0.574", "H -1.017 4.145 -0.401", "H 0.706 0.664 -1.981", "H 2.932 0.084 -1.921", "H 2.151 -0.201 -0.595", "H 1.154 4.136 1.836", "H 2.415 3.441 1.294", "H 0.699 2.211 1.020", "H -0.630 0.035 3.533", "H 1.441 -3.003 -3.112", "H 1.595 -1.898 -2.026"], "saddle 3": ["O -1.431 -2.399 -1.785", "Si -1.839 -1.750 -0.359", "O -2.097 -2.880 0.800", "O -3.191 -0.841 -0.598", "O -0.728 -0.704 0.197", "Si 0.243 -0.376 1.475", "O 1.862 -0.294 1.104", "O 0.135 -1.908 2.195", "O 0.277 1.558 0.455", "Si -0.626 1.970 -0.864", "O -2.235 1.808 -0.657", "O -0.338 3.578 -1.024", "O -0.139 1.109 -2.156", "O 2.099 -0.348 -1.655", "O 1.583 3.364 1.848", "O -0.300 0.596 2.694", "O 1.144 -2.859 -2.227", "H -0.471 -2.631 -1.950", "H -1.439 -2.823 1.526", "H -3.810 -1.073 -1.307", "H 2.375 -1.044 1.443", "H 0.504 -2.035 3.080", "H -2.632 0.911 -0.670", "H -0.818 4.076 -1.701", "H 0.701 0.592 -2.059", "H 2.160 -0.277 -0.673", "H 2.949 -0.036 -2.002", "H 1.094 3.587 2.656", "H 1.672 4.206 1.374", "H 0.758 2.276 0.967", "H -0.563 0.119 3.496", "H 1.534 -3.484 -1.597", "H 1.567 -1.989 -2.027"], "the products' complex": ["O 3.466 -1.818 0.202", "Si 2.152 -0.855 0.290", "O 2.194 -0.224 1.788", "O 2.251 0.297 -0.873", "O 0.801 -1.736 0.065", "Si -0.587 -2.113 -0.686", "O -0.921 -1.049 -1.889", "O -0.363 -3.621 -1.283", "O -2.446 1.568 1.335", "Si -1.344 1.112 2.429", "O -1.747 1.650 3.917", "O 0.167 1.611 2.038", "O -1.392 -0.532 2.527", "O -1.833 -2.093 0.356", "O -1.766 1.448 -1.258", "O 0.628 2.407 -0.466", "O 1.205 -0.399 -3.359", "H 3.504 -2.506 -0.479", "H 1.506 0.448 2.007", "H 1.700 1.119 -0.768", "H -0.182 -0.856 -2.535", "H -1.047 -4.009 -1.848", "H -1.642 2.591 4.123", "H 0.328 2.031 1.148", "H -0.771 -0.992 3.114", "H -1.543 0.525 -1.540", "H -1.742 -1.537 1.167", "H -2.374 1.803 -1.923", "H -2.245 1.508 0.362", "H 0.863 3.312 -0.724", "H -0.242 2.200 -0.894", "H 1.743 -0.152 -2.572", "H 1.677 -1.139 -3.771"], "saddle 4": ["O -1.457 -0.813 -3.323", "Si -0.462 -0.739 -2.040", "O 1.105 -0.525 -2.530", "O -0.620 -2.121 -1.187", "O -0.767 0.582 -1.165", "Si -1.282 1.195 0.275", "O -2.749 1.782 -0.403", "O -1.962 0.141 1.382", "O 0.478 0.501 1.012", "Si 0.757 -0.679 2.088", "O 2.299 -0.638 2.665", "O -0.247 -0.600 3.374", "O 0.642 -2.091 1.246", "O 4.259 -0.100 0.701", "O -0.744 2.685 0.766", "O 2.243 0.983 -0.585", "O -3.632 0.660 -2.719", "H -2.315 -0.320 -3.195", "H 1.587 -1.258 -2.943", "H -0.153 -2.183 -0.321", "H -3.285 2.363 0.154", "H -2.928 0.099 1.338", "H 2.504 -0.015 3.380", "H -1.146 -0.349 3.081", "H 0.773 -2.937 1.699", "H 4.624 -0.907 0.305", "H 3.706 -0.408 1.453", "H 1.994 0.450 -1.385", "H 0.084 2.661 1.268", "H 1.408 0.774 0.196", "H 3.088 0.582 -0.206", "H -4.428 0.143 -2.522", "H -3.376 1.082 -1.858"]}, "notes_on_the_results": {"doubts": ["For saddle 3: a further imaginary mode of 126i cm⁻¹ remained, though it was pushed along that mode and relaxed again."]}, "run_times": ["search by a learned potential (OrbMol-v2) plus a model of solvation (33 atoms): 851 s on 32 vCPUs (Intel Xeon).", "convergence of saddles, with the descents to their ends, by B3LYP-D4 in C-PCM water, in PySCF, 8 runs (33 atoms): 883 to 1,860 s each on 16 vCPUs (AMD EPYC, Intel Xeon).", "relaxation of the lowest candidates by B3LYP-D4 in C-PCM water, in PySCF, 4 runs (33 atoms): 530 to 803 s each on 16 vCPUs (AMD EPYC).", "vibrations by B3LYP-D4 in C-PCM water, in PySCF, 8 runs (33 atoms): 1,224 to 1,861 s each on 32 vCPUs (AMD EPYC).", "def2-TZVPD single points in PySCF, in four functionals in SMD water, and in ωB97M-V also in C-PCM and a vacuum, 9 runs (33 atoms): 1,318 to 1,794 s each on 8 vCPUs (AMD EPYC, Intel Xeon).", "search by a learned potential (OrbMol-v2) plus a model of solvation, 3 runs (12 to 21 atoms): 152 to 370 s each on 16 vCPUs (AMD EPYC).", "relaxation of the lowest candidates by B3LYP-D4 in C-PCM water, in PySCF, 2 runs (15 to 21 atoms): 308 to 318 s each on 8 vCPUs (Intel Xeon).", "vibrations by B3LYP-D4 in C-PCM water, in PySCF, 2 runs (15 to 21 atoms): 172 to 571 s each on 16 vCPUs (AMD EPYC).", "relaxation of the lowest candidates by B3LYP-D4 in C-PCM water, in PySCF, 3 runs (3 to 12 atoms): 17 to 133 s each on 4 vCPUs (AMD EPYC).", "vibrations by B3LYP-D4 in C-PCM water, in PySCF, 3 runs (3 to 12 atoms): 7 to 235 s each on 4 vCPUs (AMD EPYC, Intel Xeon).", "search by a learned potential (OrbMol-v2) plus a model of solvation, 2 runs (3 to 9 atoms): 10 to 208 s each on 4 vCPUs (AMD EPYC).", "def2-TZVPD single points in PySCF, in four functionals in SMD water, and in ωB97M-V also in C-PCM and a vacuum, 5 runs (3 to 21 atoms): 18 to 960 s each on 4 vCPUs (AMD EPYC, Intel Xeon)."]}